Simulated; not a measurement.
{"formula": "ZrSiSe", "space_group": "P4/nmm", "property": "relaxed structure and formation energy", "method": {"name": "r²SCAN", "program": "dft", "known_error": "On compounds other than oxides and halides in our tests, it missed measured formation enthalpies by 0.06 eV per atom and volumes by 1.6% on average. Its competing phases and elements may have used one too. Put on one zero, their energies agreed within 0.13 meV per atom in nine of ten, but about one magnetic run in fifty ended in another state."}, "notes": ["A learned potential took the relaxation's first steps, and DFT finished it. No distortion of lower symmetry was looked for, except any that an order of spins or orbitals brings, so the crystal may be unstable against one.", "The hull is built from a list of measured and predicted phases of these elements, in the same method. Most of those were relaxed by a learned potential and then loosely by DFT, which in a few left the potential's cell as it was.", "In our tests the cohesive energies of 22 transition metals missed by 0.4 eV per atom on average, and a compound carries its elements' errors in proportion.", "The states at the Fermi level are averaged over about 0.1 eV.", "Our list of phases has no other structure of this formula, so none was compared."], "structure": {"origin_choice": 2, "cell": {"a": 3.604, "c": 8.681}, "sites": [["Zr", "2c", 0.25, 0.25, 0.2485], ["Si", "2a", 0.75, 0.25, 0], ["Se", "2c", 0.25, 0.25, 0.6301]], "relaxed_in": "r²SCAN", "before_relaxation": {"source": "a measured one from the Crystallography Open Database", "space_group": "P4/nmm", "origin_choice": 2, "cell": {"a": 3.624, "c": 8.36}, "sites": [["Zr", "2c", 0.25, 0.25, 0.2574], ["Si", "2a", 0.75, 0.25, 0], ["Se", "2c", 0.25, 0.25, 0.6219]]}}, "values": {"formation_energy_eV_per_atom": -1.205, "energy_above_hull_meV_per_atom": 0, "cohesive_energy_eV_per_atom": 5.5, "band_gap_eV": 0.0, "states_at_fermi_level_per_eV_per_atom": 0.08, "unenhanced_sommerfeld_coefficient_mJ_per_K2_per_mol_of_atoms": 0.18, "density_g_per_cm3": 5.84, "volume_Å3_per_atom": 18.79, "magnetic_order": "none", "dimensions_of_bonding": 3, "is_polar": false, "nearest_neighbours_Å": {"Si–Si": 2.55, "Zr–Se": 2.76}, "neighbours": {"Zr": "5 Se (4 at 2.76 and 1 at 3.31 Å), 4 Si at 2.81 Å and 4 Zr at 3.60 Å", "Si": "4 Si at 2.55 Å and 4 Zr at 2.81 Å", "Se": "5 Zr (4 at 2.76 and 1 at 3.31 Å)"}, "lowest_mixture_of_other_formulas": [{"formula": "ZrSe2", "space_group": "P-3m1", "share_of_atoms": 0.5, "formation_energy_eV_per_atom": -1.577, "structure_is_from": "the Materials Project"}, {"formula": "ZrSi2", "space_group": "Cmcm", "share_of_atoms": 0.5, "formation_energy_eV_per_atom": -0.658, "structure_is_from": "the Materials Project"}], "energy_above_that_mixture_meV_per_atom": -87}, "measured": ["Measured at an unlisted temperature: a = 3.624 Å and c = 8.360 Å (Zeitschrift für Kristallographie 171, 23, 1985; COD 9008350). The relaxed volume is 2.7% larger. In the measured cell, the relaxed fractional coordinates put every atom within 0.08 Å of its measured place.", "Measured: density 5.98 g/cm³ (tetragonal, X-ray density).", "Measured: volume 18.30 Å³/atom (diffraction)."], "notes_on_the_results": {"notes": ["Through its 5 Se, Zr shares edges with 8 Zr, and corners with 4 Zr (Zr–Se–Zr 135°). That count leaves out Si.", "The strongest bonds, judged by their lengths, form a three-dimensional network, which would be layers without the Zr–Se bonds of 3.31 Å or more.", "The formation energy is relative to ω-Zr (lower in r²SCAN than its usual form), diamond Si and trigonal Se.", "The relaxed crystal is itself among the listed phases, one from the Materials Project, and the Materials Project or the COD lists a sample in its space group.", "No lower state came from starting with parallel spins.", "It has no gap, as the valence and conduction bands overlap, by at least 0.24 eV."]}, "run_times": {"relaxation_and_ground_state": ["r²SCAN single point, 6 runs (6 atoms): from 4 s (294 k-points, spin-polarised, light settings) to 9 s (768 k-points) on 4 vCPUs, summing to 35 s.", "r²SCAN relaxation, 2 runs (6 atoms, 7 steps): 8 s (300 k-points) and 25 s (384 k-points) on 4 vCPUs.", "r²SCAN single point with band energies, 4 runs (6 atoms, 384 k-points): from 6 s (bands at 57 k-points) to 26 s (bands at 552 k-points) on 4 vCPUs, summing to 50 s.", "Together these used 7.9 vCPU-minutes."]}}